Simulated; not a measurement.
{"formula": "ZnInGaO4", "space_group": "R3m", "property": "vacancy", "of": {"defect": "Ga vacancy", "charge": 0}, "method": {"name": "r²SCAN supercell, relaxed in a fixed cell", "program": "dft", "known_error": "In 25 pure metals the vacancy's energy was 0.3 eV from the measured one on average and up to 1.1 eV off, and five vacancies other than O's in compounds with a gap were 0.2 to 1.1 eV too low; no alloy or metallic compound was checked, and of magnetic compounds only two oxides, whose O vacancies were 0.3 and 0.9 eV too high."}, "notes": ["It is in a supercell of 84 atoms that repeats every 10.0 Å.", "In the compound the chemical potential of Ga is at most its element's, and wherever it is lower, the vacancy costs less by as much.", "Only the neutral defect was calculated, though in a crystal with a gap a charged one may cost less.", "The remaining notes are on the crystal's structure and ground state.", "The gap of an oxide of Zn, Cd, In or tetravalent Sn in r²SCAN is often half the real one."], "caution": "Some of these results are doubtful; see the notes after them.", "values": {"formation_energy_with_its_atom_put_in_its_element_eV": 9.19, "the_same_with_no_atom_moved_eV": 9.94, "element_as": "α-Ga (space group Cmce)", "change_of_net_moment_muB": 3.0}, "structure": {"cell": {"a": 3.311, "c": 25.764}, "sites": [["Zn", "3a", 0, 0, 0], ["In", "3a", 0, 0, 0.2157], ["Ga", "3a", 0, 0, 0.4316], ["O", "3a", 0, 0, 0.0977], ["O", "3a", 0, 0, 0.3553], ["O", "3a", 0, 0, 0.5074], ["O", "3a", 0, 0, 0.9235]], "relaxed_in": "r²SCAN", "starting_structure": "a calculated one from the Materials Project"}, "ground_state": {"method": "r²SCAN", "program": "dft", "energy_above_hull_meV_per_atom": 22, "magnetic_order": "none"}, "notes_on_the_results": {"notes": ["Relaxing moves the nearest atoms: 5 O by 0.09 to 0.59 Å outwards. The distances that shorten by 0.4 Å or more, to under 3.6 Å, are 1 O–Zn from 2.52 to 2.11 Å, 1 In–O from 3.60 to 2.68 Å and 3 O–O from 3.17 to 2.73 Å.", "The crystal's gap in r²SCAN is 1.77 eV, and the vacancy leaves 3.0 empty states about 0.2 eV above the valence band.", "Many real oxides, nitrides and halides trap a hole on one or two anions beside a cation's vacancy, and a functional without exact exchange tends to spread it. So such a vacancy's empty levels may lie much deeper in the gap, and nothing here shows that it is a shallow acceptor.", "A learned potential (PET-OMat) gave DFT its first guess. It also pushed the atoms around this vacancy to look for other minima, and found two low ones. None of those led DFT to a clearly lower form. From the undistorted crystal, DFT reached the same energy. Four further starting structures for DFT had a new bond between two of the vacancy's anions. Those gave no clearly lower form. Also relaxed: the same site from a pushed guess, 0.31 eV higher (its largest move is O's 1.30 Å and its shortest new contact is O–O at 1.35 Å); the same site from another pushed guess, 0.40 eV higher (its largest move is O's 1.03 Å and its shortest new contact is O–O at 1.48 Å); the same site from a starting structure with bonded anions, 0.54 eV higher (its largest move is O's 3.64 Å, its shortest new contact is O–O at 1.33 Å and its highest filled level lies about 0.5 eV above the valence band); the same site from a starting structure with bonded anions, 1.20 eV higher."]}, "run_times": {"this_property": ["The learned potential PET-OMat, relaxations of a supercell with a vacancy (83 atoms, 1 defect position): 42 s on 16 vCPUs (Intel Xeon).", "r²SCAN relaxation in a fixed cell, 17 runs (8 k-points): from 33 s (84 atoms, 5 steps) to 3.4 min (83 atoms, spin-polarised, 7 steps) on 16 vCPUs, summing to 26 min.", "r²SCAN single point, 22 runs (83 atoms, spin-polarised): from 36 s (8 k-points) to 2.4 min (3×3×3 k-mesh) on 16 vCPUs, summing to 21 min.", "r²SCAN single point, 2 runs (7 atoms): 6 s (96 k-points) and 14 s (324 k-points) on 4 vCPUs (Intel Xeon).", "Together these used 13 vCPU-hours.", "Its runs, timed or not, include those on the perfect crystal, but not any shared ones behind its element's energy."]}}